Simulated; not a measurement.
{"formula": "Ta2AlC", "space_group": "P6_3/mmc", "property": "vacancy", "of": {"defect": "C vacancy", "charge": 0}, "method": {"name": "r²SCAN supercell, relaxed in a fixed cell", "program": "dft", "known_error": "In 25 pure metals the vacancy's energy was 0.3 eV from the measured one on average and up to 1.1 eV off; no alloy or metallic compound was checked, and of magnetic compounds only two oxides, whose O vacancies were 0.3 and 0.9 eV too high."}, "notes": ["It is in a supercell of 96 atoms that repeats every 10.7 Å.", "In the compound the chemical potential of C is at most its element's, and wherever it is lower, the vacancy costs less by as much.", "The values leave out spin–orbit coupling."], "structure": {"cell": {"a": 3.075, "c": 13.932}, "sites": [["Ta", "4f", "1/3", "2/3", 0.5904], ["Al", "2c", "1/3", "2/3", 0.25], ["C", "2a", 0, 0, 0]], "relaxed_in": "r²SCAN", "starting_structure": "a calculated one from the Materials Project"}, "values": {"formation_energy_with_its_atom_put_in_its_element_eV": 2.09, "the_same_with_no_atom_moved_eV": 2.16, "element_as": "graphite (space group P6_3/mmc)", "change_of_net_moment_muB": 0.0}, "ground_state": {"method": "r²SCAN", "program": "dft", "energy_above_hull_meV_per_atom": 5, "magnetic_order": "none"}, "notes_on_the_results": {"notes": ["Relaxing moves the nearest atoms: 6 Ta by 0.03 Å inwards on average.", "A learned potential (PET-OMat) gave DFT its first guess, and found no other low minimum by pushing the atoms around this vacancy."]}, "run_times": {"this_property": ["The learned potential PET-OMat, relaxations of a supercell with a vacancy (95 atoms, 1 defect position): 36 s on 16 vCPUs (AMD EPYC).", "r²SCAN relaxation in a fixed cell, 2 runs (18 k-points, 4 steps): 31 s (96 atoms) and 42 s (95 atoms) on 16 vCPUs (AMD EPYC).", "r²SCAN single point, 4 runs (95 atoms): from 25 s (18 k-points) to 98 s (180 k-points) on 16 vCPUs (AMD EPYC), summing to 4.0 min.", "r²SCAN single point, 2 runs (8 atoms): 7 s (216 k-points) and 14 s (2,160 k-points) on 4 vCPUs (AMD EPYC).", "Together these used 94 vCPU-minutes.", "Its runs, timed or not, include those on the perfect crystal, but not any shared ones behind its element's energy."]}}